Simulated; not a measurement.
{"formula": "Ti2Te3", "space_group": "R-3c", "property": "magnetic ground state among collinear orders", "method": {"name": "r²SCAN+rVV10", "program": "dft", "known_error": "On metals with no moment on V to Ni or in an f shell in our tests, it told rightly whether a magnet has a net moment or is an antiferromagnet in 4 of 7, gave moments to 7 of 18 that have no magnetic order, and made weak magnets' moments several times too large. Its competing phases and elements may have used any of our builds. Put on one zero, their energies agreed within 0.13 meV per atom in nine of ten, but about one magnetic run in fifty ended in another state."}, "notes": ["The moments are spins alone, and a site's is that within a sphere whose radius is about 0.4 of its atom's shortest bond.", "The values with spin–orbit coupling rest on a further run, with no atom moved and the spins started along c. All the others leave it out.", "The polarisation is averaged over about 0.1 eV.", "r²SCAN+rVV10 can give a metal moments that are too large, or that the real one lacks, and can choose the wrong order."], "caution": "Some of these results are doubtful; see the notes after them.", "values": {"magnetic_order": "ferromagnetic", "kind_of_order_is_decided_in_this_method": true, "net_moment_μB_per_formula_unit": 2.0, "magnetisation_T": 0.18, "site_moments_μB": {"Ti": 0.95, "Te": -0.1}, "spin_polarisation_at_fermi_level_percent": 97, "with_spin_orbit": {"sizes_of_spin_moments_μB": {"Ti": 0.96}, "net_spin_moment_μB_per_formula_unit": 2.03}, "without_it_on_the_same_k_points": {"sizes_of_spin_moments_μB": {"Ti": 0.96}, "net_spin_moment_μB_per_formula_unit": 2.01}, "list_of_orders": [{"order": "parallel spins", "energy_meV_per_magnetic_atom": 0}, {"order": "spins opposed in none of the Ti–Ti pairs at 3.08 Å, 1/3 at 3.97 Å, 1/3 at 5.07 Å and 1/3 at 5.12 Å", "energy_meV_per_magnetic_atom": 37}, {"order": "spins opposed in none of the Ti–Ti pairs at 3.08 Å, 1/3 at 3.97 Å, 1/3 at 5.07 Å and 2/3 at 5.12 Å (0.7 μB on Ti)", "energy_meV_per_magnetic_atom": 46}, {"order": "spins opposed in none of the Ti–Ti pairs at 3.08 Å, 2/3 at 3.97 Å, 2/3 at 5.07 Å and 2/3 at 5.12 Å (0.6 μB on Ti)", "energy_meV_per_magnetic_atom": 49}, {"order": "spins opposed in all of the Ti–Ti pairs at 3.08 Å, 1/3 at 3.97 Å, 2/3 at 5.07 Å and 1/3 at 5.12 Å (0.4 μB on Ti)", "energy_meV_per_magnetic_atom": 62}]}, "structure": {"cell": {"a": 6.868, "c": 18.949}, "sites": [["Ti", "12c", 0, 0, 0.1687], ["Te", "18e", 0.3394, 0, 0.25]], "relaxed_in": "r²SCAN+rVV10", "starting_structure": "a calculated one from the Alexandria database"}, "ground_state": {"method": "r²SCAN+rVV10", "program": "dft", "energy_above_hull_meV_per_atom": 32}, "notes_on_the_results": {"notes": ["By their coarse meshes of k-points, the list's energies can be several meV off.", "Another structure of this formula, one built by analogy with a form of Ti₂Se₃, in space group P-31c, lies 29 meV per atom below the crystal.", "This is the lowest state found from 13 collinear starts. The list's distances and energies, per Ti, are from rougher runs with fewer k-points, on the structure relaxed from parallel spins. With the two compared states relaxed and with the full k-points, the best other state (spins opposed in none of the pairs at 3.08 Å, all at 3.97 Å, all at 5.07 Å and none at 5.12 Å) lies 31 meV per Ti higher. The list leaves out further states, from +54 up.", "The best other state, which lay at +54 meV per Ti in the rougher runs, has relaxed into a structure that differs from the ground state's by a strain of up to 1.5% and shifts of up to 0.07 Å. A start with parallel spins that is relaxed from there reaches no clearly lower form.", "The Ti ions lie on a symmetry axis and, by a rough count from the net moment, may have their d level partly filled, and no run started from a Jahn–Teller distortion that alternates from ion to ion. So r²SCAN+rVV10 could have missed a gap that needs such a distortion, or an order of the orbitals or charges."]}}